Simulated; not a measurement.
{"formula": "ScHfRhPd", "space_group": "F-43m", "property": "optical response and colour of a metal", "method": {"name": "r²SCAN", "program": "dft", "known_error": "In our tests on 21 metals, its reflectance near 633 nm missed the measured one by 4 percentage points in the median, but by 19 to 28 in copper, TiN and AuAl₂, and in an earlier test by 38 in VN."}, "notes": ["The spectrum is that of independent particles, without local fields or spin–orbit coupling. The free electrons' damping isn't calculated, but taken as 0.1 eV. The transitions between bands are smeared by 0.1 eV, and their lifetimes, which would smooth peaks and dips, are left out.", "A reflectance is a flat surface's at normal incidence, and the colour is that of its mirror reflection in daylight. They and ε are means over polarisations. The film is free-standing and has that mean ε, and the sunlight is AM1.5G. The sphere is far smaller than the wavelength, and a value for a range is a mean over photon energy. The dip is the lowest clear local minimum from 390 to 750 nm, and its place is only rough.", "The lowest plasmon is taken as the first energy at which ε₁ rises through zero with an ε₂ under 2, or under 5 if that zero is sharp. The strongest peak of energy loss can lie far higher. Over 8 eV ε₁ often grazes zero, so the plasmon can be many eV wide, and another zero could have counted. Its energy hasn't been tested against measurement."], "values": {"unscreened_plasma_energy_of_free_electrons_eV": 5.78, "lowest_plasmon_eV": 11.44, "interband_onset_eV": null, "reflectance_percent": {"450 nm": 26, "550 nm": 40, "633 nm": 56, "650 nm": 59}, "permittivity_at_633_nm": {"ε1": -4.9, "ε2": 7.7}, "dip_in_reflectance": {"wavelength_nm": 480, "reflectance_percent": 26}, "interband_ε2": {"0.5 eV": 80, "0.75 eV": 25, "1 eV": 15, "1.25 eV": 11, "1.5 eV": 9.2, "2 eV": 7.1, "3 eV": 6.9, "5 eV": 15}, "plasmonic_quality_−ε1/ε2_at_633_nm": 0.65, "colour_CIELAB": {"L*": 70, "a*": 11, "b*": 20, "C*": 22}, "sunlight_absorbed_by_an_opaque_piece_percent": 39, "daylight_through_a_10_nm_film_percent": 53, "absorption_of_a_small_sphere_in_water_um2_per_um3": {"400 to 700 nm": 25, "700 to 1350 nm": 6.9}, "mean_interband_ε2_from_800_to_2500_nm": 21}, "structure": {"cell": {"a": 6.537}, "sites": [["Sc", "4a", 0, 0, 0], ["Hf", "4b", 0.5, 0.5, 0.5], ["Rh", "4c", 0.25, 0.25, 0.25], ["Pd", "4d", 0.75, 0.75, 0.75]], "relaxed_in": "r²SCAN", "starting_structure": "a calculated one from the Alexandria database"}, "ground_state": {"method": "r²SCAN", "program": "dft", "energy_above_hull_meV_per_atom": 70, "magnetic_order": "none"}, "notes_on_the_results": {"notes": ["The mean ε₁ first rises through zero at 2.37 eV, but with an ε₂ of 5.5 that is too damped to count as a plasmon. The lowest zero that is sharp, or has little loss, is the plasmon at 11.44 eV.", "Up to 8 eV, the mean ε₂ of the transitions between bands has a local peak of 17 at 4.6 eV. It is already over 1 at 0.3 eV, the lowest energy that is looked at, so no onset is given. A clear window, in which it stays under 1 just above the plasmon, is looked for only where the plasmon lies under 5 eV.", "Between 0.5 and 5 eV, a small sphere of it in water absorbs with its most prominent peak at 2.25 eV, where its cross-section for each volume is 36 μm² per μm³ and ε is −1.5 + 6.1i. The sphere's plasmon needs ε₁ near −3.5 and a small ε₂."]}, "run_times": {"this_property": ["r²SCAN single point with independent-particle optics (4 atoms, 1,024 k-points, 79 bands, k·p interpolation between the k-points): 38 s on 4 vCPUs (AMD EPYC)."]}}